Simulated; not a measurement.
{"formula": "Sc6Co2Bi", "space_group": "Immm", "property": "a calculation that gave no result", "of": {"calculation": "a calculation of field gradients", "settings": {"element": "Bi", "spin_orbit": false}}, "method": {"name": "a calculation of field gradients, for the crystal as relaxed in r²SCAN", "program": "dft"}, "notes": ["The remaining notes are on the crystal's structure and ground state.", "r²SCAN puts the magnetic metals Cr, Fe and Co too low in energy beside many of their compounds, so one that has been made can seem unstable, most of all where that element is among its competing phases."], "caution": "The crystal's structure or ground state is in some doubt; see the notes after the results.", "structure": {"cell": {"a": 8.95, "b": 9.032, "c": 9.223}, "sites": [["Sc", "8l", 0, 0.2768, 0.2342], ["Sc", "8m", 0.1904, 0, 0.1765], ["Sc", "8n", 0.2845, 0.3138, 0], ["Co", "4g", 0, 0.1505, 0], ["Co", "4i", 0, 0, 0.3815], ["Bi", "2b", 0, 0.5, 0.5], ["Bi", "2d", 0.5, 0, 0.5]], "relaxed_in": "r²SCAN", "starting_structure": "a calculated one from the Alexandria database"}, "ground_state": {"method": "r²SCAN", "program": "dft", "energy_above_hull_meV_per_atom": 48, "magnetic_order": "antiferromagnetic", "kind_of_order_is_decided_in_this_method": false}, "notes_on_the_results": {"notes": ["The electrons settled in another state when they were calculated again.", "The remaining notes are on the crystal's structure and ground state.", "The magnetic order is undecided, since the lowest states are too close to rank with confidence. DFT often gives a metal weak moments that the real one lacks, so this one's may not be real."]}, "run_times": {"this_calculation": ["r²SCAN single point with electric field gradients, 3 runs (36 atoms, spin-polarised, 800 eV cutoff): from 38 min (128 k-points) to 43 min (96 k-points) on 16 vCPUs (AMD EPYC), summing to 2.0 h."]}}